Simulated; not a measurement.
{"material": "TiPdGe on AlGaN₂(000-1)", "family": "contacts to nitride semiconductors", "design": {"semiconductor": "AlGaN2", "face": "(000-1)", "contact": "TiPdGe"}, "name": "TiPdGe on AlGaN₂(000-1)", "semiconductor": "AlGaN2", "semiconductor_face": "(000-1)", "contact": "TiPdGe", "contact_structure": "relaxed from COD 8102974", "contact_space_group": "P-62m", "spin": "none, so any magnetic order is left out", "terminating_element": null, "segregated_element": null, "method": "Periodic cells of alternating semiconductor and contact, each with two interfaces and its own orientation of the contact, which takes the strain. The learned potential PET-MAD chose each cell's endings and arrangement. Our DFT code then relaxed all but the semiconductor's middle in r²SCAN (PAW, 480 eV). A barrier joins r²SCAN's Fermi level to the bulk's HSE06 band edges through the electrostatic potential in that middle, with spin–orbit coupling in the valence edge. It is the named face's, and the interface energy is the mean of that face's and the opposite one's. The interface energy is against the bulk semiconductor and the strained contact, whose strain energy is the learned potential's, at the chemical potentials given, which are in the middle of any range that is left free, and against the pure element for any added atoms. That with no reservoir has each cell at the potentials that favour it least, of those that the two crystals allow with the difference between the two mixed elements held as given. A relaxation has settled once its forces are under 0.12 eV/Å and the next step promises under 0.03 eV, or once they are under 0.35 eV/Å and two steps have gained under 0.03 eV.", "check_against_measurements": {"summary": "This method failed its comparison with measurements on such contacts. Against published electron barriers of 13 contacts on GaN and AlN, it was 1.16 eV off (root mean square), though studies of n-type and p-type layers differ by more than that among themselves. Within one study, the difference between two contacts was 1.00 eV off, which is worse than the 0.42 eV of predicting none. AlGaN₂, BN, most compounds and interface energies are unchecked. That comparison came before the search was made to favour stoichiometric faces, and a rerun of most of its cases was still worse than predicting none. The calculated gaps of GaN and AlN are 3.15 and 5.61 eV, against a measured 3.43 (Liu et al., MRS Proceedings) and 6.02 (Physical Review B 82, 075208, 2010). So these values are this method's, and aren't known to be a real contact's.", "properties": {}}, "notes": ["with one cell, the barrier is that of the arrangement found, and another search could give a different one", "across this face the ordered alloy is a stack of pure planes, and each face is tried with only three of its four endings, so which parent compound's layer the contact meets, and a surplus of up to a plane, needn't be a preference", "on this polar face the barrier is rough, as the potential's slope in the semiconductor's middle is followed in a straight line to the face", "every interface is clean and at 0 K; the search lets the outer 3 to 4 Å of each crystal mix, which for a reactive metal can take up most or all of the contact, as that may be only 11 Å thick", "the search is short and can miss the lowest arrangement, and the barriers have no image lowering or band bending", "the k-mesh is shifted to leave out the zone's centre, so states at a band's very edge aren't sampled; a negative barrier means that the Fermi level lies in the band, and its size is rough", "VASP supplied the band edges' small steps from the k-mesh to the true extrema, and the spin–orbit shift", "the two mixed elements' chemical potentials differ as the energies of formation of AlN and GaN do, or as nearly as the contact allows", "in choosing the cells, any more or less N than a stoichiometric face has was priced at whichever end of the semiconductor's range of chemical potentials favours it least", "AlGaN₂ is an ordered crystal, which stands for the alloy with equal parts", "the search could add or remove outer atoms, so the element that meets the contact needn't be the one that usually ends this face"], "caution": "Some of these results are doubtful; see the notes after them.", "electron_barrier_eV": 1.59, "hole_barrier_eV": 2.59, "hse06_band_gap_eV": 4.18, "interface_energy_J_per_m2": 0.21, "interface_energy_with_no_reservoir_J_per_m2": 2.15, "values_are": "means over the cells", "cells_without_a_result": 0, "barrier_standard_error_eV": 0.27, "barrier_standard_error_is": "from the 0.27 eV by which such a contact's cells usually scatter", "chemical_potentials_against_the_elements_eV": {"Al": -2.6, "Ga": -0.65, "N": -0.65, "Ti": -0.71, "Pd": -0.71, "Ge": -0.71}, "cells": [{"contact_face": "(10-10)", "contact_strains_percent": [-2.2, -4.6], "area_angstrom2": 68.5, "formula": "Al39Ga32Ge18N79Pd18Ti26", "electron_barrier_eV": 1.59, "hole_barrier_eV": 2.59, "interface_energy_J_per_m2": 0.21, "rough_electron_barrier_at_the_opposite_face_eV": 0.96, "k_mesh": [4, 4, 1], "largest_force_eV_per_angstrom": 0.04, "relaxation_settled": true, "thickest_mixed_layer_angstrom": 0.5, "contact_atoms": 62, "contact_atoms_over_3.6_angstrom_from_the_semiconductors": 36, "structure_from_the_learned_potential": {"lattice_angstrom": [[6.291, 0.0, 0.0], [0.0, 10.896, 0.0], [0.354, -2.522, 38.128]], "species": ["Pd", "Pd", "Pd", "Ge", "Ge", "Ge", "Ti", "Ti", "Ti", "Ti", "Ti", "Ti", "Ti", "Ti", "N", "N", "N", "N", "N", "N", "N", "Al", "N", "Al", "Al", "N", "Al", "Al", "Al", "Al", "N", "N", "N", "N", "N", "N", "Al", "N", "Ga", "Ga", "Ga", "Ga", "Ga", "Ga", "N", "N", "N", "N", "N", "N", "N", "Ga", "Ga", "Al", "Al", "Al", "Al", "Al", "Al", "Al", "Al", "N", "N", "N", "N", "N", "N", "N", "N", "Ga", "Ga", "Ga", "Ga", "Ga", "Ga", "Ga", "Ga", "N", "N", "N", "N", "N", "N", "N", "N", "Al", "Al", "Al", "Al", "Al", "Al", "Al", "Al", "N", "N", "N", "N", "N", "N", "N", "N", "Ga", "Ga", "Ga", "Ga", "Ga", "Ga", "Ga", "Ga", "N", "N", "N", "N", "N", "N", "N", "N", "Al", "Al", "Al", "Al", "Al", "Al", "Al", "Al", "N", "N", "N", "N", "N", "N", "N", "N", "Ga", "Ga", "Ga", "Ga", "Ga", "Ga", "Ga", "Ga", "N", "N", "N", "N", "N", "N", "N", "N", "Al", "Al", "Al", "Al", "Al", "Al", "Al", "N", "N", "N", "N", "N", "N", "N", "N", "Ti", "Ti", "Ti", "Ti", "Ti", "Ti", "Ge", "Ge", "Ge", "Pd", "Pd", "Pd", "Ti", "Ti", "Ti", "Pd", "Pd", "Pd", "Ge", "Ge", "Ge", "Pd", "Pd", "Pd", "Ge", "Ge", "Ge", "Ti", "Ti", "Ti", "Ti", "Ti", "Ti", "Ge", "Ge", "Ge", "Pd", "Pd", "Pd", "Ti", "Ti", "Ti", "Pd", "Pd", "Pd", "Ge", "Ge", "Ge"], "cartesian_positions_angstrom": [[1.929, 5.004, -15.416], [1.56, 9.228, -15.413], [2.073, 1.862, -15.566], [5.39, 9.831, -15.114], [5.882, 1.726, -15.247], [5.785, 5.367, -15.005], [1.577, 0.903, -13.198], [4.756, 0.868, -13.091], [3.089, 3.666, -13.235], [3.218, 9.027, -13.226], [1.56, 6.408, -13.198], [0.055, 9.067, -12.896], [6.273, 3.468, -13.346], [4.658, 6.373, -12.982], [3.119, -0.028, -12.408], [3.081, 5.4, -12.327], [4.673, 2.756, -12.412], [4.729, 8.181, -12.258], [1.602, 2.703, -12.393], [1.675, 8.16, -12.289], [6.331, 0.026, -12.276], [3.14, -0.007, -10.47], [0.0, 3.634, -9.949], [3.125, 5.424, -10.431], [4.709, 2.739, -10.488], [4.718, 6.336, -9.93], [1.576, 2.722, -10.474], [1.607, 8.16, -10.4], [4.72, 8.175, -10.373], [0.015, 0.017, -10.385], [0.02, 9.081, -9.898], [1.559, 6.341, -9.901], [3.154, 9.091, -9.866], [4.71, 0.918, -9.931], [1.589, 0.918, -9.895], [3.139, 3.615, -9.906], [6.296, 5.443, -10.569], [6.289, 5.439, -7.276], [3.142, 3.624, -7.919], [4.712, 0.914, -7.922], [3.147, 9.088, -7.891], [1.582, 0.916, -7.908], [0.01, 9.079, -7.892], [1.563, 6.347, -7.913], [4.722, 8.161, -7.287], [1.566, 2.731, -7.283], [1.578, 8.164, -7.277], [3.144, 5.444, -7.287], [6.29, 0.008, -7.291], [4.721, 2.727, -7.289], [3.15, 0.007, -7.271], [-0.002, 3.634, -7.942], [4.723, 6.34, -7.916], [6.29, 5.445, -5.368], [1.575, 8.169, -5.367], [-0.001, 0.004, -5.374], [1.569, 2.727, -5.374], [3.144, 5.446, -5.373], [4.718, 8.167, -5.371], [3.147, 10.9, -5.364], [4.72, 2.726, -5.376], [4.716, 6.352, -4.816], [-0.002, 9.08, -4.822], [4.72, 0.912, -4.818], [-0.002, 3.631, -4.814], [1.57, 6.353, -4.819], [3.147, 9.08, -4.82], [1.57, 0.91, -4.821], [3.144, 3.63, -4.821], [4.718, 6.356, -2.846], [0.0, 9.08, -2.846], [4.718, 0.908, -2.846], [0.0, 3.632, -2.846], [1.573, 6.356, -2.846], [3.145, 9.08, -2.846], [1.573, 0.908, -2.846], [3.145, 3.632, -2.846], [6.291, 5.448, -2.178], [1.573, 8.172, -2.178], [0.0, 0.0, -2.178], [1.573, 2.724, -2.178], [3.145, 5.448, -2.178], [4.718, 8.172, -2.178], [3.145, 10.896, -2.178], [4.718, 2.724, -2.178], [6.291, 5.448, -0.286], [1.573, 8.172, -0.286], [0.0, 0.0, -0.286], [1.573, 2.724, -0.286], [3.145, 5.448, -0.286], [4.718, 8.172, -0.286], [3.145, 10.896, -0.286], [4.718, 2.724, -0.286], [4.718, 6.356, 0.286], [0.0, 9.08, 0.286], [4.718, 0.908, 0.286], [0.0, 3.632, 0.286], [1.573, 6.356, 0.286], [3.145, 9.08, 0.286], [1.573, 0.908, 0.286], [3.145, 3.632, 0.286], [4.718, 6.356, 2.252], [0.0, 9.08, 2.252], [4.718, 0.908, 2.252], [0.0, 3.632, 2.252], [1.573, 6.356, 2.252], [3.145, 9.08, 2.252], [1.573, 0.908, 2.252], [3.145, 3.632, 2.252], [6.291, 5.448, 2.919], [1.573, 8.172, 2.919], [0.0, 0.0, 2.919], [1.573, 2.724, 2.919], [3.145, 5.448, 2.919], [4.718, 8.172, 2.919], [3.145, 10.896, 2.919], [4.718, 2.724, 2.919], [6.286, 5.442, 4.789], [1.577, 8.184, 4.798], [-0.0, 0.007, 4.813], [1.574, 2.718, 4.801], [3.145, 5.441, 4.791], [4.719, 8.184, 4.796], [3.148, 10.903, 4.819], [4.719, 2.715, 4.805], [4.714, 6.366, 5.358], [-0.002, 9.089, 5.403], [4.722, 0.908, 5.435], [0.001, 3.619, 5.394], [1.567, 6.359, 5.331], [3.153, 9.088, 5.41], [1.57, 0.911, 5.427], [3.145, 3.618, 5.398], [1.555, 6.36, 7.241], [4.708, 6.371, 7.284], [0.006, 3.61, 7.339], [3.146, 3.608, 7.348], [6.297, 9.099, 7.349], [3.161, 9.1, 7.366], [1.565, 0.921, 7.387], [4.722, 0.908, 7.402], [3.124, 5.463, 7.897], [6.279, 5.453, 7.905], [4.739, 8.165, 8.065], [1.575, 8.152, 7.951], [4.728, 2.734, 8.083], [1.571, 2.736, 8.11], [3.132, 10.913, 8.073], [0.006, 10.888, 8.112], [3.07, 5.492, 9.728], [-0.021, 5.481, 9.74], [1.645, 8.082, 9.793], [4.747, 2.778, 9.965], [1.582, 2.798, 10.018], [3.106, 10.858, 9.956], [0.028, 10.864, 10.007], [4.667, 6.212, 10.425], [1.512, 6.287, 10.426], [3.181, 3.795, 10.521], [4.704, 0.906, 10.522], [6.298, 3.798, 10.582], [3.137, 9.029, 10.39], [0.188, 9.028, 10.596], [1.556, 0.955, 10.645], [4.743, 8.126, 10.086], [4.536, 4.843, 11.997], [1.446, 4.912, 12.151], [4.492, 0.93, 12.447], [0.946, 8.511, 12.44], [1.418, 0.973, 12.659], [2.987, 6.714, 13.263], [2.935, 2.954, 13.304], [2.959, 9.965, 13.352], [5.472, 6.962, 13.452], [5.462, 9.86, 13.657], [5.49, 2.903, 13.473], [3.602, 4.754, 15.175], [3.588, 8.333, 15.314], [3.532, 1.094, 15.325], [1.47, 2.955, 15.296], [1.575, 6.497, 15.318], [1.506, 10.211, 15.345], [-0.086, 4.889, 14.647], [-0.087, 8.28, 15.492], [-0.179, 1.084, 15.05], [5.455, 3.134, 16.735], [5.467, 6.244, 16.748], [5.409, 10.25, 16.763], [3.055, 2.946, 17.19], [3.085, 6.512, 17.256], [3.035, 10.163, 17.251], [1.203, 4.712, 17.604], [1.213, 8.271, 17.756], [1.162, 1.181, 17.627], [4.295, 4.688, 18.712], [4.366, 8.308, 18.672], [4.371, 1.183, 18.612], [-0.08, 2.973, 19.214], [-0.126, 6.418, 19.204], [-0.04, 10.22, 19.054], [2.284, 3.218, 19.695], [2.254, 6.218, 19.694], [2.314, 10.165, 19.6], [0.732, 4.728, 21.432], [0.435, 8.33, 20.86], [0.453, 1.126, 21.071], [4.65, 3.297, 21.146], [4.582, 6.145, 21.146], [4.72, 10.151, 20.92], [3.494, 4.695, 22.908], [3.138, 8.224, 21.108], [3.238, 1.205, 20.92]]}, "structure_relaxed_in_r2scan": {"lattice_angstrom": [[6.291, 0.0, 0.0], [0.0, 10.896, 0.0], [0.418, -2.535, 38.109]], "species": ["Pd", "Pd", "Pd", "Ge", "Ge", "Ge", "Ti", "Ti", "Ti", "Ti", "Ti", "Ti", "Ti", "Ti", "N", "N", "N", "N", "N", "N", "N", "Al", "N", "Al", "Al", "N", "Al", "Al", "Al", "Al", "N", "N", "N", "N", "N", "N", "Al", "N", "Ga", "Ga", "Ga", "Ga", "Ga", "Ga", "N", "N", "N", "N", "N", "N", "N", "Ga", "Ga", "Al", "Al", "Al", "Al", "Al", "Al", "Al", "Al", "N", "N", "N", "N", "N", "N", "N", "N", "Ga", "Ga", "Ga", "Ga", "Ga", "Ga", "Ga", "Ga", "N", "N", "N", "N", "N", "N", "N", "N", "Al", "Al", "Al", "Al", "Al", "Al", "Al", "Al", "N", "N", "N", "N", "N", "N", "N", "N", "Ga", "Ga", "Ga", "Ga", "Ga", "Ga", "Ga", "Ga", "N", "N", "N", "N", "N", "N", "N", "N", "Al", "Al", "Al", "Al", "Al", "Al", "Al", "Al", "N", "N", "N", "N", "N", "N", "N", "N", "Ga", "Ga", "Ga", "Ga", "Ga", "Ga", "Ga", "Ga", "N", "N", "N", "N", "N", "N", "N", "N", "Al", "Al", "Al", "Al", "Al", "Al", "Al", "N", "N", "N", "N", "N", "N", "N", "N", "Ti", "Ti", "Ti", "Ti", "Ti", "Ti", "Ge", "Ge", "Ge", "Pd", "Pd", "Pd", "Ti", "Ti", "Ti", "Pd", "Pd", "Pd", "Ge", "Ge", "Ge", "Pd", "Pd", "Pd", "Ge", "Ge", "Ge", "Ti", "Ti", "Ti", "Ti", "Ti", "Ti", "Ge", "Ge", "Ge", "Pd", "Pd", "Pd", "Ti", "Ti", "Ti", "Pd", "Pd", "Pd", "Ge", "Ge", "Ge"], "cartesian_positions_angstrom": [[1.886, 4.913, -15.341], [1.51, 9.199, -15.412], [1.948, 2.057, -15.557], [5.35, 9.879, -15.135], [5.798, 1.62, -15.262], [5.736, 5.39, -15.005], [1.572, 0.853, -13.253], [4.762, 0.86, -13.048], [3.088, 3.636, -13.266], [3.187, 9.021, -13.266], [1.554, 6.384, -13.178], [0.055, 9.012, -12.958], [6.32, 3.402, -13.439], [4.64, 6.38, -12.962], [3.115, -0.019, -12.414], [3.067, 5.38, -12.324], [4.71, 2.759, -12.436], [4.704, 8.207, -12.282], [1.598, 2.687, -12.415], [1.683, 8.168, -12.298], [6.336, -0.017, -12.301], [3.136, -0.002, -10.497], [0.003, 3.641, -9.941], [3.119, 5.421, -10.449], [4.718, 2.75, -10.528], [4.706, 6.347, -9.922], [1.572, 2.725, -10.514], [1.604, 8.162, -10.426], [4.712, 8.183, -10.409], [0.017, 0.006, -10.424], [0.015, 9.077, -9.883], [1.564, 6.348, -9.885], [3.151, 9.1, -9.86], [4.715, 0.921, -9.935], [1.584, 0.919, -9.897], [3.142, 3.614, -9.901], [6.295, 5.457, -10.575], [6.286, 5.441, -7.275], [3.146, 3.622, -7.942], [4.715, 0.917, -7.952], [3.148, 9.09, -7.909], [1.58, 0.917, -7.935], [0.007, 9.078, -7.915], [1.565, 6.347, -7.926], [4.722, 8.164, -7.276], [1.567, 2.73, -7.279], [1.577, 8.168, -7.266], [3.146, 5.441, -7.28], [6.29, 0.007, -7.285], [4.725, 2.726, -7.285], [3.151, 0.012, -7.268], [0.001, 3.636, -7.967], [4.72, 6.344, -7.94], [6.289, 5.445, -5.38], [1.574, 8.171, -5.373], [-0.0, 0.005, -5.383], [1.571, 2.728, -5.383], [3.146, 5.445, -5.382], [4.72, 8.169, -5.377], [3.148, 10.902, -5.375], [4.721, 2.726, -5.386], [4.718, 6.356, -4.809], [0.001, 9.083, -4.811], [4.721, 0.912, -4.809], [-0.0, 3.633, -4.808], [1.573, 6.354, -4.81], [3.148, 9.083, -4.81], [1.572, 0.911, -4.81], [3.147, 3.632, -4.811], [4.718, 6.356, -2.846], [0.0, 9.08, -2.846], [4.718, 0.908, -2.846], [0.0, 3.632, -2.846], [1.573, 6.356, -2.846], [3.145, 9.08, -2.846], [1.573, 0.908, -2.846], [3.145, 3.632, -2.846], [6.291, 5.448, -2.178], [1.573, 8.172, -2.178], [0.0, 0.0, -2.178], [1.573, 2.724, -2.178], [3.145, 5.448, -2.178], [4.718, 8.172, -2.178], [3.145, 10.896, -2.178], [4.718, 2.724, -2.178], [6.291, 5.448, -0.286], [1.573, 8.172, -0.286], [0.0, 0.0, -0.286], [1.573, 2.724, -0.286], [3.145, 5.448, -0.286], [4.718, 8.172, -0.286], [3.145, 10.896, -0.286], [4.718, 2.724, -0.286], [4.718, 6.356, 0.286], [0.0, 9.08, 0.286], [4.718, 0.908, 0.286], [0.0, 3.632, 0.286], [1.573, 6.356, 0.286], [3.145, 9.08, 0.286], [1.573, 0.908, 0.286], [3.145, 3.632, 0.286], [4.718, 6.356, 2.252], [0.0, 9.08, 2.252], [4.718, 0.908, 2.252], [0.0, 3.632, 2.252], [1.573, 6.356, 2.252], [3.145, 9.08, 2.252], [1.573, 0.908, 2.252], [3.145, 3.632, 2.252], [6.291, 5.448, 2.919], [1.573, 8.172, 2.919], [0.0, 0.0, 2.919], [1.573, 2.724, 2.919], [3.145, 5.448, 2.919], [4.718, 8.172, 2.919], [3.145, 10.896, 2.919], [4.718, 2.724, 2.919], [6.287, 5.439, 4.804], [1.578, 8.181, 4.813], [-0.0, 0.004, 4.826], [1.574, 2.714, 4.816], [3.147, 5.438, 4.809], [4.72, 8.181, 4.808], [3.148, 10.898, 4.833], [4.718, 2.711, 4.82], [4.718, 6.366, 5.348], [0.0, 9.087, 5.395], [4.722, 0.903, 5.424], [0.002, 3.617, 5.382], [1.569, 6.358, 5.324], [3.155, 9.084, 5.402], [1.571, 0.906, 5.418], [3.146, 3.615, 5.388], [1.558, 6.35, 7.255], [4.717, 6.368, 7.295], [0.004, 3.599, 7.349], [3.144, 3.599, 7.36], [6.304, 9.09, 7.363], [3.171, 9.086, 7.383], [1.567, 0.913, 7.401], [4.723, 0.903, 7.415], [3.134, 5.456, 7.869], [6.283, 5.442, 7.887], [4.751, 8.161, 8.053], [1.583, 8.145, 7.946], [4.725, 2.724, 8.058], [1.571, 2.724, 8.084], [3.136, 10.899, 8.057], [0.008, 10.88, 8.092], [3.084, 5.459, 9.721], [-0.015, 5.442, 9.748], [1.643, 8.061, 9.811], [4.73, 2.791, 9.982], [1.572, 2.796, 10.033], [3.102, 10.864, 9.967], [0.022, 10.869, 10.013], [4.673, 6.217, 10.359], [1.528, 6.266, 10.371], [3.162, 3.773, 10.461], [4.701, 0.91, 10.5], [6.285, 3.762, 10.548], [3.154, 9.015, 10.354], [0.175, 9.025, 10.574], [1.553, 0.945, 10.612], [4.75, 8.107, 10.104], [4.551, 4.946, 12.08], [1.52, 5.061, 12.178], [4.505, 0.916, 12.43], [0.89, 8.663, 12.454], [1.46, 0.928, 12.625], [2.992, 6.876, 13.188], [2.923, 2.963, 13.198], [2.98, 9.935, 13.353], [5.445, 7.103, 13.493], [5.429, 9.928, 13.765], [5.395, 2.871, 13.552], [3.59, 4.778, 15.117], [3.602, 8.392, 15.369], [3.52, 1.129, 15.291], [1.474, 3.035, 15.186], [1.598, 6.465, 15.211], [1.546, 10.274, 15.352], [-0.131, 4.95, 14.515], [-0.017, 8.314, 15.527], [-0.155, 1.138, 15.149], [5.431, 3.233, 16.655], [5.444, 6.24, 16.656], [5.384, 10.26, 16.762], [3.025, 2.998, 17.125], [3.06, 6.545, 17.222], [3.025, 10.214, 17.301], [1.176, 4.77, 17.562], [1.197, 8.293, 17.754], [1.17, 1.232, 17.665], [4.249, 4.724, 18.68], [4.339, 8.293, 18.695], [4.374, 1.27, 18.574], [-0.094, 3.028, 19.158], [-0.166, 6.428, 19.163], [-0.094, 10.255, 19.06], [2.247, 3.345, 19.703], [2.223, 6.275, 19.713], [2.254, 10.148, 19.644], [0.678, 4.758, 21.367], [0.447, 8.326, 20.811], [0.373, 1.172, 21.104], [4.628, 3.322, 21.087], [4.552, 6.167, 21.152], [4.666, 10.213, 20.944], [3.532, 4.616, 22.91], [3.126, 8.264, 21.179], [3.135, 1.282, 20.78]]}}], "notes_on_the_results": {"notes": ["in cell 1 one or more of the contact's atoms have at least four N neighbours, as in their nitride, which the mixed layer's thickness can miss; the barrier is that of this reacted interface", "in cell 1 the two interfaces together hold much more N than the semiconductor's formula gives, as the search could add and remove atoms; a real contact with less N to draw on could have another barrier", "the search could add or remove atoms at the chemical potentials given, as if from a reservoir, and the interface energy includes what that gained; had the two crystals been their only source, with pure elements left over or the alloy's proportions shifted, the same cells would give 2.15 J/m², or less if those elements reacted in turn"]}, "run_times": ["structure search with the learned potential PET-MAD, 2 runs (99 to 212 atoms): 484 to 1,312 s each on 16 vCPUs (AMD EPYC).", "r²SCAN relaxation in our DFT code (212 atoms): 591 s on 16 vCPUs (AMD EPYC).", "r²SCAN single point in our DFT code (212 atoms): 1,581 s on 16 vCPUs (AMD EPYC)."]}